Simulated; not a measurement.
{"formula": "LaOs2", "space_group": "P6_3/mmc", "property": "relaxed structure and ground state", "method": {"name": "PBEsol", "program": "VASP 6.6.1", "in_general": "The crystal is relaxed with density functional theory in VASP, a plane-wave PAW code, using PBEsol, a GGA functional, with spin. DFT starts from a learned potential's guess (PET-MAD or PET-OMat) where that lies near the starting structure, and from the starting structure too where the guess goes far. A few collinear magnetic orders are tried wherever a moment survives, and the relaxation keeps the starting symmetry unless such an order lowers it. All this is at 0 K, for perfectly ordered crystals, without zero-point energy, spin–orbit coupling, a Hubbard U or long-range dispersion forces. VASP gives the energies, forces and stresses, and our own optimiser moves the atoms and the cell, with the stress corrected for the finite cutoff."}, "structure": {"cell": {"a": 5.313, "c": 9.161}, "sites": [["La", "4f", "1/3", "2/3", 0.0644], ["Os", "2a", 0, 0, 0], ["Os", "6h", 0.8309, 0.6618, 0.25]], "relaxed_in": "PBEsol", "starting_structure": "a calculated one from the Materials Project", "before_relaxation": {"space_group": "P6_3/mmc", "cell": {"a": 5.346, "c": 9.327}, "sites": [["La", "4f", "1/3", "2/3", 0.0651], ["Os", "2a", 0, 0, 0], ["Os", "6h", 0.8308, 0.6616, 0.25]]}}, "values": {"volume_Å3_per_atom": 18.66, "density_g_per_cm3": 15.4, "formation_energy_eV_per_atom": -0.018, "band_gap_eV": 0.0, "magnetic_order": "none"}, "notes_on_the_results": {"notes": ["Relaxed LaOs₂: space group P6_3/mmc, 12 atoms in the primitive cell, 18.66 Å³ per atom, 15.40 g/cm³", "Neighbours: La has 12 Os (3 at 3.12, 6 at 3.15 and 3 at 3.25 Å) and 4 La (3 at 3.29 and 1 at 3.40 Å). Os1 has 6 Os at 2.77 Å and 6 La at 3.12 Å [icosahedron]. Os2 has 6 Os (2 at 2.62, 2 at 2.69 and 2 at 2.77 Å) and 6 La (4 at 3.15 and 2 at 3.25 Å) [icosahedron].", "Formation energy: −0.018 eV per atom, from double hcp La (space group P6_3/mmc) and hcp Os (space group P6_3/mmc).", "Magnetism: no moments. No lower state came from starting with parallel or opposed spins.", "Band gap (PBEsol): none, so it is a metal. The density of states at the Fermi level, averaged over about 0.1 eV, is 1.09 per eV per atom."]}, "run_times": {"this_calculation": ["VASP, PBEsol single point, 10 runs (12 atoms): from 53 s (32 k-points, spin-polarised, light settings) to 4.2 min (144 k-points, spin-polarised, light settings) on 16 vCPUs, summing to 20 min.", "The learned potential PET-OMat, finite-difference Hessian to precondition DFT's relaxation (12 atoms): 10 s on 4 vCPUs (AMD EPYC).", "VASP, PBEsol relaxation (12 atoms, 144 k-points, 6 steps): 5.4 min on 16 vCPUs (AMD EPYC).", "VASP, PBEsol single point with band energies (12 atoms, 320 k-points, bands at 64 k-points): 3.4 min on 16 vCPUs (Intel Xeon).", "Together these used 7.8 vCPU-hours."]}}